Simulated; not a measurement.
{"formula": "YHBrCl", "space_group": "P-6m2", "property": "relaxed structure and formation energy", "method": {"name": "r²SCAN+rVV10", "program": "dft", "known_error": "On layered crystals in our tests, it missed measured formation enthalpies by 0.08 eV per atom and volumes by 1.9% on average. Its competing phases and elements may have used any of our builds. Put on one zero, their energies agreed within 0.13 meV per atom in nine of ten, but about one magnetic run in fifty ended in another state."}, "notes": ["A learned potential took the relaxation's first steps, and DFT finished it. No distortion of lower symmetry was looked for, except any that an order of spins or orbitals brings, so the crystal may be unstable against one.", "The hull is built from a list of measured and predicted phases of these elements, in the same method. Most of those were relaxed by a learned potential and then loosely by DFT, which in a few left the potential's cell as it was.", "In our tests the cohesive energies of 22 transition metals missed by 0.4 eV per atom on average, and a compound carries its elements' errors in proportion.", "The formation energy leaves out zero-point energy, which matters with so much hydrogen.", "A label such as Y1 counts that element's sites, in the structure's order.", "Our list of phases has no other structure of this formula, so none was compared.", "The gap of a halide in r²SCAN+rVV10 is typically 25 to 35% too narrow, by our tests."], "structure": {"cell": {"a": 3.773, "c": 13.477}, "sites": [["Y", "1a", 0, 0, 0], ["Y", "1b", 0, 0, 0.5], ["H", "1c", "1/3", "2/3", 0], ["H", "1f", "2/3", "1/3", 0.5], ["Br", "2h", "1/3", "2/3", 0.3573], ["Cl", "2i", "2/3", "1/3", 0.1289]], "relaxed_in": "r²SCAN+rVV10", "before_relaxation": {"source": "a calculated one from the Open Quantum Materials Database", "space_group": "P-6m2", "cell": {"a": 3.791, "c": 14.021}, "sites": [["Y", "1a", 0, 0, 0], ["Y", "1b", 0, 0, 0.5], ["H", "1c", "1/3", "2/3", 0], ["H", "1f", "2/3", "1/3", 0.5], ["Br", "2h", "1/3", "2/3", 0.3623], ["Cl", "2i", "2/3", "1/3", 0.124]]}}, "values": {"formation_energy_eV_per_atom": -1.933, "energy_above_hull_meV_per_atom": 3, "cohesive_energy_eV_per_atom": 4.3, "band_gap_eV": 4.26, "gap_is_direct": false, "least_direct_gap_eV": 4.27, "density_g_per_cm3": 4.1, "volume_Å3_per_atom": 20.77, "magnetic_order": "none", "dimensions_of_bonding": 2, "is_polar": false, "nearest_neighbours_Å": {"Y–H": 2.18, "Y–Cl": 2.79, "Y–Br": 2.91}, "neighbours": {"Y1": "3 H at 2.18 Å and 6 Cl at 2.79 Å", "Y2": "3 H at 2.18 Å and 6 Br at 2.91 Å", "H1": "3 Y at 2.18 Å", "H2": "3 Y at 2.18 Å", "Br": "3 Y at 2.91 Å", "Cl": "3 Y at 2.79 Å"}, "shortest_distances_of_other_pairs_Å": {"Y–Y": 3.77}, "lowest_mixture_of_other_formulas": [{"formula": "YHBr2", "space_group": "P6_3/mmc", "share_of_atoms": 0.5, "formation_energy_eV_per_atom": -1.758, "structure_is_by_analogy": true}, {"formula": "YHCl2", "space_group": "P6_3/mmc", "share_of_atoms": 0.5, "formation_energy_eV_per_atom": -2.114, "structure_is_from": "OQMD"}], "energy_above_that_mixture_meV_per_atom": 3}, "notes_on_the_results": {"notes": ["Through its 3 H and 6 Cl, Y1 shares faces with 6 Y. Through its 3 H and 6 Br, Y2 shares faces with 6 Y.", "The strongest bonds, judged by their lengths, form layers, and the shortest contact between those is Br–Cl at 3.77 Å.", "The formation energy is relative to hcp Y (ferromagnetic in r²SCAN+rVV10, unlike the real metal; the moments lower that metal by about 40 meV per Y atom), H₂ molecules, solid Br₂ and Cl₂ molecules.", "No moments survive from a start with parallel spins.", "The band gap is indirect, from a point near k = (0.06, 0, 0) to Γ. At their nearest, the two edges' k-points lie 0.12 Å⁻¹ apart. The least direct gap lies at Γ. Here k is in the reciprocal axes of the conventional cell."]}, "run_times": {"relaxation_and_ground_state": ["The learned potential PET-MAD, first guess at the structure, which DFT may not use (8 atoms): 9 s on 4 vCPUs (Intel Xeon).", "r²SCAN+rVV10 single point (8 atoms, 72 k-points, spin-polarised): 13 s on 4 vCPUs (Intel Xeon).", "r²SCAN+rVV10 relaxation (8 atoms, 72 k-points, 7 steps): 12 s on 4 vCPUs (Intel Xeon).", "r²SCAN+rVV10 relaxation (8 atoms, 300 k-points, 2 steps): 8 s on 16 vCPUs (Intel Xeon).", "r²SCAN+rVV10 single point with band energies, 2 runs (8 atoms, 72 k-points): 10 s (bands at 21 k-points) and 13 s (bands at 56 k-points) on 4 vCPUs (Intel Xeon).", "Together these used 5.9 vCPU-minutes."]}}